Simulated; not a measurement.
{"formula": "K3Ca2NpSe6", "space_group": "C2/m", "property": "band gap", "method": {"name": "HSE06, without phonons or spin–orbit coupling", "program": "dft", "known_error": "We have no test on such magnets, and in our tests on four magnetic dioxides of actinides HSE06 missed the measured gap by 0.3 eV on average."}, "notes": ["Whether the gap is direct is judged in the zone of the magnetic cell, which is twice as large as the crystal's primitive cell and folds its bands.", "Spin–orbit coupling, which is left out, splits a partly filled f shell, and may change this gap markedly.", "The remaining notes are on the crystal's structure and ground state.", "A partly filled 5f shell has several states in r²SCAN, and a calculation can end in one that is up to 0.1 eV per atom above the lowest, with another gap and another ranking of the magnetic orders.", "The ground state's moments on neptunium are the spins alone, without the orbital moments that spin–orbit coupling brings. The real moments on neptunium, and their order, may be quite different, or they may vanish.", "r²SCAN puts the filled 5f levels of neptunium too high and the empty ones too low, so the real gap may be much wider than r²SCAN's.", "r²SCAN+rVV10 can choose the wrong magnetic order, or give one to a crystal that really has none."], "structure": {"cell": {"a": 7.295, "b": 12.642, "c": 7.943, "beta": 107.83}, "sites": [["K", "2a", 0, 0, 0], ["K", "4g", 0, 0.3277, 0], ["Ca", "4h", 0, 0.1663, 0.5], ["Np", "2d", 0, 0.5, 0.5], ["Se", "4i", 0.2575, 0, 0.7096], ["Se", "8j", 0.2265, 0.3428, 0.7084]], "relaxed_in": "r²SCAN+rVV10", "starting_structure": "a calculated one from the Alexandria database"}, "values": {"band_gap_eV": 1.38, "gap_type": "indirect", "least_direct_gap_eV": 1.47, "band_gap_with_spin_orbit_eV": null}, "ground_state": {"method": "r²SCAN+rVV10", "program": "dft", "energy_above_hull_meV_per_atom": 24, "band_gap_eV": 0.71, "band_gap_with_spin_orbit_eV": 0.76, "magnetic_order": "antiferromagnetic"}, "notes_on_the_results": {"notes": ["HSE06 with spin–orbit coupling isn't set up here for magnets. The change that the coupling makes in r²SCAN+rVV10 would leave a gap of 1.43 eV, but what it does to this partly filled shell there needn't hold in HSE06."]}, "run_times": {"this_property": ["HSE06 single point with band energies, 2 runs (24 atoms, 12 k-points, bands at 5 k-points, spin-polarised): 37 to 63 min each on 32 vCPUs (Intel Xeon).", "PBEsol+U single point, 2 runs (24 atoms, 4 k-points, spin-polarised): 62 to 96 s each on 4 vCPUs (Intel Xeon).", "PBEsol+U search for the lowest filling of the orbitals (24 atoms, 4 k-points, spin-polarised, light settings): 13 min on 4 vCPUs (Intel Xeon).", "Together these used 54 vCPU-hours."]}}